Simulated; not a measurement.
{"formula": "La5Y3P8", "space_group": "R-3m", "property": "optical response and colour of a metal", "method": {"name": "r²SCAN+rVV10", "program": "dft", "known_error": "In our tests on 21 metals, its reflectance near 633 nm missed the measured one by 4 percentage points in the median, but by 19 to 28 in copper, TiN and AuAl₂, and in an earlier test by 38 in VN."}, "notes": ["The spectrum is that of independent particles, without local fields or spin–orbit coupling. The free electrons' damping isn't calculated, but taken as 0.1 eV. The transitions between bands are smeared by 0.1 eV, and their lifetimes, which would smooth peaks and dips, are left out.", "A reflectance is a flat surface's at normal incidence, and the colour is that of its mirror reflection in daylight. They and ε are means over polarisations. The film is free-standing and has that mean ε, and the sunlight is AM1.5G. The sphere is far smaller than the wavelength, and a value for a range is a mean over photon energy. The dip is the lowest clear local minimum from 390 to 750 nm, and its place is only rough.", "r²SCAN+rVV10 misplaces the f levels of La, so the transitions from or to them are unreliable."], "caution": "Some of these results are doubtful; see the notes after them.", "values": {"unscreened_plasma_energy_of_free_electrons_eV": null, "polarisation_of_plasmon_and_onset": "none, as they are those of the mean ε", "lowest_plasmon_eV": null, "interband_onset_eV": null, "reflectance_percent": {"450 nm": 33, "550 nm": 32, "633 nm": 35, "650 nm": 35}, "permittivity_at_633_nm": {"ε1": 8.1, "ε2": 8.9}, "dip_in_reflectance": {"wavelength_nm": 490, "reflectance_percent": 31}, "interband_ε2": {"0.5 eV": 7.4, "0.75 eV": 10, "1 eV": 9.8, "1.25 eV": 9.0, "1.5 eV": 8.7, "2 eV": 8.8, "3 eV": 8.5, "5 eV": 8.7}, "colour_CIELAB": {"L*": 64, "a*": 3, "b*": 0, "C*": 3}, "sunlight_absorbed_by_an_opaque_piece_percent": 65, "daylight_through_a_10_nm_film_percent": 46, "width_of_hyperbolic_range_eV": 0.0, "absorption_of_a_small_sphere_in_water_um2_per_um3": {"400 to 700 nm": 11, "700 to 1350 nm": 4.6}, "mean_interband_ε2_from_800_to_2500_nm": 9.4}, "structure": {"cell": {"a": 8.359, "c": 20.46}, "sites": [["La", "3a", 0, 0, 0], ["La", "3b", 0, 0, 0.5], ["La", "9d", 0.5, 0, 0.5], ["Y", "9e", 0.5, 0, 0], ["P", "6c", 0, 0, 0.2544], ["P", "18h", 0.1635, 0.8365, 0.5865]], "relaxed_in": "r²SCAN+rVV10", "starting_structure": "a calculated one from the Alexandria database"}, "ground_state": {"method": "r²SCAN+rVV10", "program": "dft", "energy_above_hull_meV_per_atom": 21, "magnetic_order": "none"}, "notes_on_the_results": {"notes": ["In this method it is a semimetal, whose few free carriers depend on how the Fermi level is smeared. Their plasma energy comes out about 0.6 eV, which is too rough to count as a value, and the plasmon gets none either.", "Up to 8 eV, the mean ε₂ of the transitions between bands has local peaks of 10 at 0.8 eV, 10 at 4.3 eV and 8.5 at 6.4 eV. It is already over 1 at 0.3 eV, the lowest energy that is looked at, so no onset is given.", "The absorption of a small sphere of it in water has no strong, clear peak between 0.5 and 5 eV, but rises to 47 μm² per μm³ by 5 eV. The sphere's plasmon needs ε₁ near −3.5 and a small ε₂.", "The remaining notes are on the crystal's structure and ground state.", "The ground state's bands, in r²SCAN+rVV10, touch or overlap only slightly, and that functional can close a real gap."]}, "run_times": {"this_property": ["r²SCAN+rVV10 single point with independent-particle optics (16 atoms, 108 k-points, 253 bands, k·p interpolation between the k-points): 2.7 min on 4 vCPUs (AMD EPYC)."]}}